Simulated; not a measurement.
{"formula": "KB3N2H12", "space_group": "Cmcm", "property": "spin–orbit splittings at the band edges", "method": {"name": "r²SCAN with spin–orbit coupling", "program": "dft", "known_error": "In our tests on 11 semiconductors with no atom heavier than tellurium, r²SCAN's split-off energies were typically 5% under the measured ones (in Carrier and Wei, arXiv:cond-mat/0403409), while its gaps are usually too narrow, and its spin splittings have had only one test against measurement (Sakano et al., arXiv:1205.3005)."}, "notes": ["The bands, and so the gap, were made self-consistent with spin–orbit coupling, with no atom moved.", "The crystal has an inversion, which with time reversal keeps every level twofold, so no band's spins are split.", "Coordinates of k are in the reciprocal axes of the conventional cell.", "The remaining notes are on the crystal's structure and ground state.", "The gap in r²SCAN is typically 20 to 30% too narrow, by our tests."], "caution": "The crystal's structure or ground state is in some doubt; see the notes after the results.", "structure": {"cell": {"a": 5.132, "b": 7.313, "c": 19.092}, "sites": [["K", "4a", 0, 0, 0], ["B", "4c", 0, 0.273, 0.25], ["B", "8f", 0, 0.2678, 0.1132], ["N", "8f", 0, 0.3925, 0.1811], ["H", "8f", 0, 0.1068, 0.1303], ["H", "8g", 0.1967, 0.1813, 0.25], ["H", "16h", 0.157, 0.4777, 0.1804], ["H", "16h", 0.195, 0.2956, 0.0779]], "relaxed_in": "r²SCAN", "starting_structure": "a measured one from the Crystallography Open Database"}, "values": {"r²SCAN_gap_without_the_coupling_eV": 5.82, "r²SCAN_gap_with_the_coupling_eV": 5.82, "valence_top_at": "zone-boundary point k = (0, 1, 0)", "conduction_bottom_at": "zone-boundary point k = (0, 1, 0)", "valence_spin_splitting_meV": 0, "valence_spin_splitting_coefficient_α_eV_Å": 0, "conduction_spin_splitting_meV": 0, "conduction_spin_splitting_coefficient_α_eV_Å": 0}, "ground_state": {"method": "r²SCAN", "program": "dft", "energy_above_hull_meV_per_atom": 67, "magnetic_order": "none"}, "notes_on_the_results": {"notes": ["Without the coupling, neither edge is a threefold level that lies clear of the other bands, so no split-off energy is given.", "The remaining notes are on the crystal's structure and ground state.", "Its volume ends 7% larger and its cell's a ends 9% longer than in the measured structure from which it began, which is beyond the usual error."]}, "run_times": {"this_property": ["r²SCAN+SOC single point with band energies (36 atoms, 32 k-points, with a search for the band edges over many further k-points): 14 s on 16 vCPUs (AMD EPYC)."]}}